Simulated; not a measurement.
{"formula": "Mg14CrVO16", "space_group": "P4/mmm", "property": "band gap", "method": {"name": "HSE06, without phonons or spin–orbit coupling", "program": "dft", "known_error": "In our tests on 44 magnetic insulators of 3d metals, HSE06 missed the measured gap, mostly an edge of absorption, by 0.7 eV on average, and was usually too wide."}, "notes": ["Excitations within a partly filled d shell can absorb light far below this gap.", "The remaining notes are on the crystal's structure and ground state.", "r²SCAN+U can choose the wrong magnetic order, or give one to a crystal that really has none."], "caution": "The crystal's structure or ground state is in some doubt; see the notes after the results.", "structure": {"cell": {"a": 8.494, "c": 4.191}, "sites": [["Mg", "2e", 0, 0.5, 0.5], ["Mg", "4k", 0.2503, 0.2503, 0.5], ["Mg", "4l", 0.2537, 0, 0], ["Mg", "4n", 0.2495, 0.5, 0], ["Cr", "1b", 0, 0, 0.5], ["V", "1d", 0.5, 0.5, 0.5], ["O", "1a", 0, 0, 0], ["O", "1c", 0.5, 0.5, 0], ["O", "2f", 0, 0.5, 0], ["O", "4j", 0.2497, 0.2497, 0], ["O", "4m", 0.2582, 0, 0.5], ["O", "4o", 0.2465, 0.5, 0.5]], "relaxed_in": "r²SCAN+U (U = 1 eV on Cr and 1 eV on V)", "starting_structure": "a calculated one from the Materials Project"}, "values": {"band_gap_eV": 2.85, "gap_type": null, "least_direct_gap_eV": null, "sizes_of_the_largest_moments_within_atomic_spheres_μB": {"Cr": 3.18, "V": 2.18}}, "ground_state": {"method": "r²SCAN+U", "program": "dft", "energy_above_hull_meV_per_atom": 45, "band_gap_eV": 1.2, "magnetic_order": "antiferromagnetic"}, "notes_on_the_results": {"notes": ["Whether the gap is direct is left open, since the calculated cell, of 64 atoms, is nearly 32 copies of a smaller one, whose bands it folds together.", "The remaining notes are on the crystal's structure and ground state.", "The lowest calculated mixture of competing phases rests on the fitted energy of Cr, with which that metal's compounds are usually off by 0.1 eV for each of its atoms, and seldom by over 0.3. Alloys and other metal-rich compounds of Cr are left out in r²SCAN+U, and one of them might lower the mixture."]}, "run_times": {"this_property": ["HSE06 single point with band energies (64 atoms, 8 k-points, bands at 3 k-points, spin-polarised): 62 s on 32 vCPUs (Intel Xeon)."]}}